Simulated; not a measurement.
{"formula": "Na3LiTi2O6", "space_group": "C2/m", "property": "orbital make-up of the electronic states", "method": {"name": "r²SCAN, with Löwdin's projections of the states", "program": "our DFT code", "known_error": "In our tests on 61 crystals, our DFT code and VASP agreed within 0.05 eV on a centre and 1 point on a share nine times in ten, but another choice of orbitals often changes a share by 10 to 60% of itself, and typically moves a centre by 0.1 eV, or by 0.3 for an early metal's d and 0.7 for a metal's p."}, "notes": ["Our DFT code projects the states on free atoms' orbitals, made orthogonal by Löwdin's method, and our own script averages over energy, so counts and shares are approximate.", "A shell's centre is the mean energy of the middle 80% of its filled states, over all its element's atoms, and its marks are the means around their 10% and 90% points. Its count includes its share of the bonds, so a formally empty shell has one too.", "What a shell has below the lowest energy that is counted, as in the 2s bands of N, O and F, is left out, so its count can be short.", "Energies are from the valence-band top, and states are counted down to −12 eV. A shell may have gaps between its marks, so its centre is a mean and needn't be a level. Weight in a distant band can pull a mark far out, and the centre too.", "The shares of the highest filled and the lowest empty state are means over any states that are degenerate with them. Those within 0.3 eV can differ, since a flatter band nearby can outweigh that state.", "The rest of the states lies in shells that aren't named, such as most elements' outer s, or in no orbital, as between the atoms. Most metals' empty p shells aren't projected on, so their neighbours' counts and shares take in part of that weight.", "The remaining notes are on the crystal's structure and ground state.", "In a wide-gap oxide of Ti, V, Nb, Ta, Mo or W, the gap in r²SCAN is typically 0 to 15% below the measured edge of absorption, by our tests."], "values": {"filled_shells": {"Ti 3d": {"electrons_per_atom": 2.0, "centre_eV": -2.79, "lower_mark_eV": -3.7, "upper_mark_eV": -1.3}, "O 2p": {"electrons_per_atom": 5.1, "centre_eV": -1.8, "lower_mark_eV": -3.4, "upper_mark_eV": -0.4}}, "shares_within_0.3_eV_of_the_valence_band_top_percent": {"O 2p": 97, "Ti 3d": 1, "the rest": 2}, "shares_within_0.3_eV_of_the_conduction_band_bottom_percent": {"Ti 3d": 83, "O 2p": 14, "the rest": 3}, "shares_of_the_highest_filled_state_percent": {"O 2p": 98, "the rest": 1}, "shares_of_the_lowest_empty_state_percent": {"Ti 3d": 80, "O 2p": 13, "the rest": 7}}, "structure": {"cell": {"a": 5.19, "b": 8.983, "c": 5.597, "beta": 108.09}, "sites": [["Na", "2a", 0, 0, 0], ["Na", "4g", 0, 0.342, 0], ["Li", "2d", 0, 0.5, 0.5], ["Ti", "4h", 0, 0.1676, 0.5], ["O", "4i", 0.2072, 0, 0.7014], ["O", "8j", 0.2481, 0.3193, 0.702]], "relaxed_in": "r²SCAN", "starting_structure": "a calculated one from the Alexandria database"}, "ground_state": {"method": "r²SCAN", "program": "our DFT code", "energy_above_hull_meV_per_atom": 0, "magnetic_order": "none"}, "run_times": {"this_property": ["Our DFT code, r²SCAN single point with density of states (12 atoms, 180 k-points, 1,859-point k-mesh for the density of states): 34 s on 16 vCPUs (Intel Xeon)."]}}